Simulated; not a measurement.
{"formula": "AcPdScTe3", "space_group": "P2_1/m", "property": "electric field gradients and quadrupole couplings", "method": {"name": "r²SCAN+rVV10", "program": "our DFT code", "known_error": "In our tests on 74 crystals, 83 quadrupole couplings of various elements lay typically 10% from the measured ones, and within 25% four times in five, though small ones can be far off."}, "notes": ["The gradients are for atoms at rest. Vzz is the tensor's principal value of largest size. A coupling is the size of eQVzz/h, for the isotope's tabulated quadrupole moment Q (Stone, IAEA, INDC(NDS)-0833, 2021). A site's number counts its element's sites in the structure's order.", "Spin–orbit coupling is left out, which can move the gradients at and beside Te. In our tests it moved some heavy elements' by next to nothing, and Bi's in Bi₂Se₃ by over half.", "The gradient at Pd is what is left of large parts that cancel. In our repeats of gradients over 0.3 × 10²¹ V/m² that passed our other checks, our DFT code's and VASP's sizes differed by over a quarter at 3 of 36 sites of Pd and 12 of 55 of Pt.", "We haven't compared a gradient at Ac with measurement, so the known error doesn't cover it."], "caution": "Some of these results are doubtful; see the notes after them.", "structure": {"cell": {"a": 7.977, "b": 4.286, "c": 10.24, "beta": 104.73}, "sites": [["Pd", "2e", 0.0785, 0.25, 0.0978], ["Sc", "2e", 0.6925, 0.25, 0.6712], ["Ac", "2e", 0.228, 0.25, 0.7993], ["Te", "2e", 0.0745, 0.25, 0.3606], ["Te", "2e", 0.5723, 0.25, 0.3668], ["Te", "2e", 0.7182, 0.25, 0.9503]], "relaxed_in": "r²SCAN+rVV10", "starting_structure": "a calculated one from the Alexandria database"}, "values": {"sites": {"Pd": {"Vzz_1e21_V_per_m2": 1.2, "asymmetry": 0.02, "isotope": "105Pd", "quadrupole_coupling_size_MHz": 19.1, "highest_NQR_line_MHz": 5.74}, "Sc": {"Vzz_1e21_V_per_m2": -1.03, "asymmetry": 0.51, "Vzz_axis": "at 21° to its shortest bond (to Te)", "isotope": "45Sc", "quadrupole_coupling_size_MHz": 5.49, "highest_NQR_line_MHz": 1.14}, "Ac": {"Vzz_1e21_V_per_m2": 13.7, "asymmetry": 0.29}, "Te1": {"Vzz_1e21_V_per_m2": 13.2, "asymmetry": 0.66}, "Te2": {"Vzz_1e21_V_per_m2": -4.67, "asymmetry": 0.45}, "Te3": {"Vzz_1e21_V_per_m2": 19.9, "asymmetry": 0.38}}}, "ground_state": {"method": "r²SCAN+rVV10", "program": "our DFT code", "energy_above_hull_meV_per_atom": 18, "magnetic_order": "none"}, "notes_on_the_results": {"notes": ["At Pd, Ac, Te1, Te2 and Te3, a coarser mesh of k-points may change the gradient by up to a quarter, or by 0.04 × 10²¹ V/m² where it is small.", "The remaining notes are on the crystal's structure and ground state.", "The ground state's bands, in r²SCAN+rVV10, touch or overlap only slightly, and that functional can close a real gap."]}, "run_times": {"this_property": ["Our DFT code, r²SCAN+rVV10 single point with electric field gradients, 2 runs (12 atoms): 28 s (280 k-points) and 56 s (560 k-points) on 16 vCPUs (Intel Xeon)."]}}